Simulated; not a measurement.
{"formula": "Sr3Ga2TaO9", "space_group": "P-3m1", "property": "magnetic moments under pressure", "method": {"name": "r²SCAN, from cells of slightly less and more volume with the shape and atoms relaxed, at 0 K", "program": "dft", "known_error": "In our tests of r²SCAN on three strongly magnetic metals, the net moment's fall with pressure was within 12% of the measured one in two of them, but three times too small in YFe₂, and in 29 crystals whose d ln m/d ln V was 1 or more, another meta-GGA found no magnetic order in half, and typically differed by a factor of two in the rest."}, "notes": ["The values leave out spin–orbit coupling.", "The remaining notes are on the crystal's structure and ground state.", "r²SCAN can give a metal moments that are too large, or that the real one lacks, and can choose the wrong order."], "caution": "The crystal's structure or ground state is in some doubt; see the notes after the results.", "structure": {"cell": {"a": 5.543, "c": 6.869}, "sites": [["Sr", "1a", 0, 0, 0], ["Sr", "2d", "1/3", "2/3", 0.3215], ["Ga", "2d", "1/3", "2/3", 0.8322], ["Ta", "1b", 0, 0, 0.5], ["O", "3e", 0.5, 0, 0], ["O", "6i", 0.1669, 0.8331, 0.6666]], "relaxed_in": "r²SCAN", "starting_structure": "a calculated one from the Alexandria database"}, "values": {"log_moment_slope_with_log_volume": 0.15, "hydrostatic_bulk_modulus_GPa": 172}, "ground_state": {"method": "r²SCAN", "program": "dft", "energy_above_hull_meV_per_atom": 57, "magnetic_order": "antiferromagnetic", "kind_of_order_is_decided_in_this_method": false}, "notes_on_the_results": {"notes": ["With 2% less and more volume (steps of 0.02 in ln V), and the shape and atoms relaxed, in the same magnetic order, the pressure changes by +3.60 and −3.29 GPa, which is a bulk modulus of 172 GPa. Each 1% of volume changes a by 0.34% and c by 0.32%.", "The integral of the spin density's size, which is 0.07 μB per atom, changes by −0.31% when squeezed and by +0.29% when stretched, so d ln m/d ln V is 0.15.", "The remaining notes are on the crystal's structure and ground state.", "The magnetic order is undecided, since the lowest states are too close to rank with confidence.", "The ground state's Fermi level lies about 0.2 eV below a gap of about 4.4 eV, with 2 holes between them for every 30 atoms. The crystal's carriers and moments are those of holes in its anions' p bands. A functional without exact exchange spreads such holes too far, and so can a hybrid on the same symmetric structure. A real crystal would probably trap them, on single anions or in bonds between two, and not be a magnetic metal."]}, "run_times": {"this_property": ["r²SCAN relaxation in a fixed cell, 5 runs (30 atoms, 243 k-points, spin-polarised): from 21 s (1 step) to 82 s (4 steps) on 16 vCPUs, summing to 4.5 min."]}}